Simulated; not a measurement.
{"formula": "Zr3Pd2In", "space_group": "P4/mmm", "property": "relaxed structure and formation energy", "method": {"name": "r²SCAN", "program": "dft", "known_error": "On alloys and other crystals with few anions or none in our tests, it missed measured formation enthalpies by 0.05 eV per atom and volumes by 1.5% on average. Its competing phases and elements may have used any of our builds. Put on one zero, their energies agreed within 0.13 meV per atom in nine of ten, but about one magnetic run in fifty ended in another state."}, "notes": ["A learned potential took the relaxation's first steps, and DFT finished it. No distortion of lower symmetry was looked for, except any that an order of spins or orbitals brings, so the crystal may be unstable against one.", "The hull is built from a list of measured and predicted phases of these elements, in the same method. Most of those were relaxed by a learned potential and then loosely by DFT, which in a few left the potential's cell as it was.", "In our tests the cohesive energies of 22 transition metals missed by 0.4 eV per atom on average, and a compound carries its elements' errors in proportion.", "The states at the Fermi level are averaged over about 0.1 eV.", "A label such as Zr1 counts that element's sites, in the structure's order.", "The formation energy is relative to ω-Zr (lower in r²SCAN than its usual form), fcc Pd (ferromagnetic in r²SCAN, unlike the real metal; the moments lower that metal by about 10 meV per Pd atom) and tetragonal In.", "Our list of phases has no other structure of this formula, so none was compared."], "values": {"formation_energy_eV_per_atom": -0.531, "energy_above_hull_meV_per_atom": 91, "cohesive_energy_eV_per_atom": 5.14, "band_gap_eV": 0.0, "states_at_fermi_level_per_eV_per_atom": 0.79, "unenhanced_sommerfeld_coefficient_mJ_per_K2_per_mol_of_atoms": 1.85, "density_g_per_cm3": 8.43, "volume_Å3_per_atom": 19.74, "magnetic_order": "none", "dimensions_of_bonding": 3, "is_polar": false, "nearest_neighbours_Å": {"Zr–Pd": 2.82, "Zr–In": 3.14}, "neighbours": {"Zr1": "8 Pd at 2.82 Å and 6 Zr (4 at 3.20 and 2 at 3.60 Å)", "Zr2": "4 Pd at 2.97 Å, 4 In at 3.14 Å and 5 Zr (4 at 3.20 and 1 at 3.60 Å)", "Pd": "8 Zr (4 at 2.82 and 4 at 2.97 Å) and 4 Pd at 3.20 Å", "In": "8 Zr at 3.14 Å and 4 In at 3.20 Å [cuboctahedron]"}, "lowest_mixture_of_other_formulas": [{"formula": "Zr2Pd2In", "space_group": "P4_2/mnm", "share_of_atoms": 0.667, "formation_energy_eV_per_atom": -0.726, "structure_is_from": "the Materials Project"}, {"formula": "Zr2Pd", "space_group": "I4/mmm", "share_of_atoms": 0.2, "formation_energy_eV_per_atom": -0.49, "structure_is_from": "the Materials Project"}, {"formula": "Zr3In", "space_group": "Pm-3m", "share_of_atoms": 0.133, "formation_energy_eV_per_atom": -0.298, "structure_is_from": "the Materials Project"}], "energy_above_that_mixture_meV_per_atom": 91}, "structure": {"cell": {"a": 3.202, "c": 11.552}, "sites": [["Zr", "1a", 0, 0, 0], ["Zr", "2g", 0, 0, 0.3115], ["Pd", "2h", 0.5, 0.5, 0.1457], ["In", "1d", 0.5, 0.5, 0.5]], "relaxed_in": "r²SCAN", "before_relaxation": {"source": "a calculated one from the Alexandria database", "space_group": "P4/mmm", "cell": {"a": 3.189, "c": 11.776}, "sites": [["Zr", "1a", 0, 0, 0], ["Zr", "2g", 0, 0, 0.3121], ["Pd", "2h", 0.5, 0.5, 0.1511], ["In", "1d", 0.5, 0.5, 0.5]]}}, "notes_on_the_results": {"notes": ["Weak moments appear on a coarse mesh of k-points, but not on the finest."]}, "run_times": {"relaxation_and_ground_state": ["The learned potential PET-MAD, first guess at the structure, which DFT may not use (6 atoms): 17 s on 4 vCPUs (AMD EPYC).", "r²SCAN single point, 13 runs: from 6 s (6 atoms, 256 k-points, light settings) to 37 s (6 atoms, 726 k-points, spin-polarised) on 4 vCPUs (AMD EPYC), summing to 4.2 min.", "r²SCAN relaxation, 3 runs (6 atoms, spin-polarised): from 15 s (324 k-points, 5 steps) to 21 s (726 k-points, 6 steps) on 16 vCPUs (AMD EPYC), summing to 55 s.", "r²SCAN single point with band energies (6 atoms, 392 k-points, bands at 168 k-points): 22 s on 4 vCPUs (AMD EPYC).", "Together these used 34 vCPU-minutes."]}}